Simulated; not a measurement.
{"property": "capture of carriers at a defect's level", "host": "Hf₀.₅Zr₀.₅O₂ in hafnia's polar orthorhombic form, with Hf and Zr in alternate (001) planes", "formula": "HfZrO4", "space_group": "Pc", "defect": "Ga on a site of Hf next to La on a site of Zr", "symbol": "Ga_Hf–La_Zr", "level": "(0/-1)", "series": ["Capture at the levels of Ga_Hf–La_Zr in Hf₀.₅Zr₀.₅O₂ in hafnia's polar orthorhombic form, with Hf and Zr in alternate (001) planes", "Capture at the (0/-1) level of Ga_Hf in Hf₀.₅Zr₀.₅O₂ in hafnia's polar orthorhombic form, with Hf and Zr in alternate (001) planes, alone and with a neighbouring defect", "Capture at the (0/-1) level of La_Zr in Hf₀.₅Zr₀.₅O₂ in hafnia's polar orthorhombic form, with Hf and Zr in alternate (001) planes, alone and with a neighbouring defect"], "method": "Every value is calculated by DFT, and not measured, in our plane-wave PAW DFT code. Each is under its method's name: the screened hybrid HSE06; DD-r²SCAN, which is r²SCAN with a share of 1/ε∞ = 0.205 of unscreened exact exchange; the middle-range hybrid HISS; or plain r²SCAN, whose gap is too narrow. The cell has 144 sites, on r²SCAN's lattice, with one mean-value k-point and smooth cutoffs centred on 510 eV (HSE06 and HISS) and 540 eV (DD-r²SCAN and r²SCAN). Each charge's start came from a search of many sites, shapes and spins in r²SCAN and HSE06, on an earlier build. HSE06 relaxed those starts. To find two states that a downhill path joins, one charge's structure is then given the other charge and relaxed. Each method relaxed both states at those spins, and followed each along the line through the minima, with closed shells kept unpolarised. Lower electronic states were searched for at both minima's structures, and not at the other points. The points take a looser SCF tolerance than the default, which moved a test's energy by under 0.2 meV. Where the carrier leaves its orbital on the defect, the difference of the two curves is extended as a straight line. Levels have Kumagai and Oba's correction (Phys. Rev. B 89, 195205), and count from that method's own band edges. The ions beyond the cell are added, as a second vibration that a point charge displaces, to the relaxation energies, Huang–Rhys factors, light, barriers and cross-sections. Cross-sections follow Alkauskas, Yan and Van de Walle (Phys. Rev. B 90, 075202), on each method's anharmonic curves. All take HSE06's electron–phonon coupling with the bands within 26 meV of the edge, uncorrected for the cell's charge, and a point charge's Sommerfeld factor at HSE06's harmonic mean mass. That analysis is by our own code. There is no spin–orbit coupling, dispersion term, vibrational entropy or narrowing of the gap by vibrations.", "lab_check": {"result": "This kind missed most of the marks that were set before it was compared with measurements. Only its levels passed. The figures are HSE06's, mostly for Si, Ge and GaN, and no gate oxide or silicon nitride was checked.", "levels": "Passed in HSE06 and DD-r²SCAN, and missed in the other two. 55 of 57 were found, and missed by 0.13 eV on average (10% of the gap), and by up to 0.67. DD-r²SCAN's missed by 0.13, HISS's by 0.18 and r²SCAN's by 0.28. Differences within a host missed by 0.14 eV, which is 90% of their mean size, though those over 0.2 eV had the right sign in 93% of pairs. The only three in oxides (Ga₂O₃ and ZnO) were all about 0.4 eV too shallow (34 to 71% of their depth). HSE06's gaps of GaN and AlN are 8% too narrow, and the other hybrids' 5 to 16% too wide. Oxides' gaps may be further off.", "relaxation_energies": "Missed. 20 were too large by 0.17 eV on average (53% of the measured mean), as an offset and not a factor, and the other hybrids' were larger still. In GaN about 0.07 eV of that comes from how the measured ones are defined. Changes within a host were good to 28%, and those over 0.1 eV had the right sign in 96% of pairs. Ten phonon energies were 37% too low, largely as they leave out the ions beyond the cell.", "light": "Missed. All 16 energies were too low, by 0.45 eV on average (17%; DD-r²SCAN's missed by 12% and HISS's by 11%) and by up to 1.3 in ZnO, though changes over 0.2 eV within a host all had the right sign. Ten widths in GaN were within 11% on average, but their order was unreliable.", "cross_sections": "Missed badly. 30 of 44 got a value. The 16 that release under three times their relaxation energy were off by a median factor of 10, and by up to 10⁵. The other 14 were off by a median factor of about 6,000, and by up to 10¹⁰ or more, nearly all too low, as were all 7 at attractive centres.", "barriers": "Missed. The cross-sections' own had a value for only 11, which missed by 0.02 eV on average, or as much as their size. Of the 16 classical barriers on the curves, 8 were under 0.1 eV, and the rest were 0.12 to 2.3 eV. So a high barrier or a small cross-section here doesn't show that the real capture is slow."}, "known_error": "A random sample, of 69 levels of 25 defects, was repeated in HSE06 in a cell about twice as large, at one k-point. In gaps over 2 eV the levels moved by 0.3% of the gap on average, the relaxation energies by 1.5% of their mean and the barriers by 5% of theirs. In narrower gaps those were 1.3%, 7% and 27%, the last mostly in a few cases. Cross-sections typically moved under twofold, but at worst by over 10⁵ (in Ge). By the later, fuller set of those repeats, about one in nine distances between the minima, and one in seven Huang–Rhys factors, moved by 10% or more. Searching 26 crossings in all coordinates changed their barriers by about 20% of their mean, and lowered 5 by over 0.1 eV. In a small cell, VASP's HSE06 repeated 172 sums of the two relaxation energies to 0.3% of their mean in the wider gaps, and to 0.5% in the narrower. In one more it ended in another electronic state, and was 55% higher. A barrier that rests on an extended curve is rough. Searching 61 defects again, with three times the random moves, found a lower state at 7 of their 183 stable charges (4%).", "definitions": "Q is the mass-weighted distance along the straight line from the higher charge's minimum (x = 0) to the lower's (x = 1). A charge's relaxation energy is its energy at the other's structure above its own minimum. Its phonon energy is from the cell's curvature along Q about that minimum, and its Huang–Rhys factor counts the phonons in its relaxation. A barrier on the curves is the least classical energy at which the two states meet, with the carrier at its band's edge. Tunnelling or a crossing off the line can make a real activation energy far lower, and a repulsive centre's field adds to it. Marcus's is (released − λ)²/4λ, for the mean relaxation energy λ, where the two are within twofold. A capture is inverted if it releases more than the final charge's relaxation energy. Light's energies are vertical ones, between the level and that band's edge. They're given where they lie in the gap and both charges keep the carrier on the defect, and don't show that it glows. A width is at half height, for a Gaussian. It takes one vibration along the line for all those in the cell, and so is narrower than they would give wherever soft and stiff ones both take part. A cross-section is for direct capture by many phonons alone, into one final structure, and is the coefficient over √(3kT/m), with the density-of-states mass. It leaves out capture through excited or hydrogen-like states, other vibrations, Auger capture and light, so a real one can be far larger. The carrier is taken to be in its band, though many oxides trap holes by themselves. A host's atom between the sites, with an empty site beside it, has sometimes just swung aside by about 1 Å, with its bonds whole. A small v is a vacancy.", "notes_with_values_in_HSE06_unless_they_name_another_method": ["In this host HSE06 traps a hole with no defect, about 0.35 eV from its band's edge. So a defect binds one only by as much as its level is deeper than that.", "Some of these results are doubtful; see the notes after them."], "band_gap_eV": {"HSE06": 5.62, "DD-r²SCAN": 6.33, "HISS": 6.49, "r²SCAN": 4.47}, "level_above_valence_band_eV": {"HSE06": 1.77, "DD-r²SCAN": 1.98, "HISS": 2.41, "r²SCAN": 0.74}, "distance_between_the_minima_u½Å": {"HSE06": 4.2, "DD-r²SCAN": 4.14, "HISS": 4.1, "r²SCAN": 4.52}, "longest_move_of_an_atom_Å": {"HSE06": 0.52, "DD-r²SCAN": 0.51, "HISS": 0.51, "r²SCAN": 0.53}, "part_of_each_relaxation_energy_from_ions_beyond_the_cell_eV": 0.29, "states": [{"charge": 0, "net_spin_μB": 0, "structure_in_HSE06": "One O lies between the sites, with 1 O at 1.44 Å, 1 Ga at 2.02 Å, 1 Zr at 2.15 Å and 1 La at 2.93 Å. One Ga lies 0.41 Å from a 7-fold site of Hf, with 5 O at 1.86 to 2.02 Å. One La lies on a 7-fold site of Zr, with 8 O at 2.31 to 2.93 Å. A 3-fold site of O is empty, 1.16 Å from the O, 2.46 Å from the Ga and 1.77 Å from the La. Of the host's other atoms, these have drawn together: Zr–O from 3.23 to 2.54 Å.", "relaxation_is_a_rough_one_from_an_extended_curve_in": "r²SCAN", "relaxation_energy_eV": {"HSE06": 2.4, "DD-r²SCAN": 2.44, "HISS": 3.05, "r²SCAN": 1.46}, "phonon_energy_meV": {"HSE06": 58, "DD-r²SCAN": 58, "HISS": 63, "r²SCAN": 52}, "Huang_Rhys_factor": {"HSE06": 40.0, "DD-r²SCAN": 40.0, "HISS": 47.0, "r²SCAN": 26.0}}, {"charge": -1, "net_spin_μB": 1, "structure_in_HSE06": "One Ga lies on a 7-fold site of Hf, with 5 O at 1.88 to 2.09 Å. One La lies on a 7-fold site of Zr, with 8 O at 2.32 to 2.78 Å. Those two atoms are 3.68 Å apart.", "relaxation_is_a_rough_one_from_an_extended_curve_in": "HSE06, DD-r²SCAN, HISS and r²SCAN", "relaxation_energy_eV": {"HSE06": 4.31, "DD-r²SCAN": 4.38, "HISS": 4.74, "r²SCAN": 3.91}, "phonon_energy_meV": {"HSE06": 36, "DD-r²SCAN": 36, "HISS": 38, "r²SCAN": 29}, "Huang_Rhys_factor": {"HSE06": 120.0, "DD-r²SCAN": 120.0, "HISS": 120.0, "r²SCAN": 130.0}}], "electron_capture": {"reaction": "Ga_Hf–La_Zr(0) + e⁻ → Ga_Hf–La_Zr(-1)", "centre": "neutral", "energy_released_eV": {"HSE06": 3.85, "DD-r²SCAN": 4.35, "HISS": 4.09, "r²SCAN": 3.73}, "barrier_rests_on_an_extended_curve_in": "HSE06, DD-r²SCAN, HISS and r²SCAN", "barrier_on_the_curves_eV": {"HSE06": 0.02, "DD-r²SCAN": 0.0, "HISS": 0.03, "r²SCAN": 0.0}, "Marcus's_barrier_eV": {"HSE06": 0.02, "DD-r²SCAN": 0.07, "HISS": 0.0}, "no_cross_section": "No usable electron–phonon coupling was obtained."}, "hole_capture": {"reaction": "Ga_Hf–La_Zr(-1) + h⁺ → Ga_Hf–La_Zr(0)", "centre": "attractive", "energy_released_eV": {"HSE06": 1.77, "DD-r²SCAN": 1.98, "HISS": 2.41, "r²SCAN": 0.74}, "barrier_on_the_curves_eV": {"DD-r²SCAN": 0.08, "HISS": 0.09}, "Marcus's_barrier_eV": {"HSE06": 0.19, "DD-r²SCAN": 0.15, "HISS": 0.14}, "no_cross_section": "No usable electron–phonon coupling was obtained."}, "agreement_between_methods": {"the_level_lies": {"in the gap's lower half": "HSE06, DD-r²SCAN, HISS and r²SCAN"}, "the_lower_barrier_on_the_curves_is": {"the electron's": "HSE06, DD-r²SCAN, HISS and r²SCAN"}, "the_electron's_capture_is": {"not inverted": "HSE06, DD-r²SCAN, HISS and r²SCAN"}, "the_hole's_capture_is": {"not inverted": "HSE06, DD-r²SCAN, HISS and r²SCAN"}, "range_of_λ_among_the_hybrids_as_percent_of_its_mean": 15}, "atoms_in_HSE06": {"orbital_that_takes_the_carrier": "By Löwdin's projections at x = 0.4 and one k-point, which can make like atoms differ, it has 42% on O1 (mostly p) and 42% on O2 (mostly p), and 2% on the half of the atoms that is furthest from the defect.", "bonds_and_near_distances_that_change_most_Å_from_0_to_-1": ["O2–O1 1.445 → 2.127", "Zr1–O13 2.535 → 3.046", "O1–La1 2.930 → 2.432", "O2–Zr1 2.291 → 2.150", "Hf1–O2 2.236 → 2.122", "O6–Ga1 1.983 → 2.095"], "columns": "atom | place at x = 0, in Å from the defect's middle | move to x = 1, in Å | moments at x = 0 and 1, in μB | Bader charges likewise", "nearest_atoms": ["Ga1 | -0.57 -0.97 -1.57 | 0.07 0.05 0.09 | 0.00 0.00 | 2.02 2.03", "La1 | -0.42 1.61 1.17 | 0.00 0.01 0.01 | 0.00 0.03 | 2.21 2.20", "O1 | 0.74 -0.79 -0.05 | -0.27 0.43 0.14 | 0.00 0.42 | -0.73 -1.10", "O2 | 1.08 -2.18 0.11 | 0.04 -0.20 -0.02 | 0.00 0.47 | -0.75 -1.05", "O3 | -1.10 0.76 -1.98 | -0.04 -0.01 -0.07 | 0.00 0.00 | -1.36 -1.36", "O4 | 0.70 -2.09 -2.50 | 0.01 0.02 0.01 | 0.00 0.00 | -1.38 -1.38", "O5 | -1.58 -1.87 -0.17 | -0.03 -0.02 -0.01 | 0.00 0.00 | -1.37 -1.37", "O6 | -1.94 -1.90 -2.68 | 0.02 0.00 0.01 | 0.00 0.00 | -1.38 -1.37", "Zr1 | 2.34 -0.76 1.39 | -0.19 -0.12 -0.17 | 0.00 -0.01 | 2.71 2.73", "O7 | 0.88 2.96 2.52 | 0.01 0.00 0.01 | 0.00 0.00 | -1.37 -1.38", "O8 | -2.44 0.74 0.40 | -0.01 0.00 -0.02 | 0.00 0.00 | -1.35 -1.35", "O9 | -1.24 0.75 3.20 | 0.01 0.02 0.03 | 0.00 0.00 | -1.36 -1.37", "O10 | 1.10 2.96 -0.17 | 0.01 0.01 0.01 | 0.00 0.00 | -1.38 -1.38", "O11 | -1.69 3.25 -0.14 | -0.01 0.01 -0.01 | 0.00 0.00 | -1.39 -1.39", "Zr2 | -0.61 -3.19 1.24 | 0.01 0.00 -0.04 | 0.00 0.00 | 2.74 2.74", "Hf1 | 2.41 -3.18 -1.38 | -0.01 -0.01 -0.01 | 0.00 0.01 | 2.77 2.77", "O12 | 2.90 -4.17 0.42 | 0.02 -0.04 -0.01 | 0.00 0.04 | -1.36 -1.35", "O13 | 3.93 0.64 2.79 | 0.12 0.14 0.15 | 0.00 0.00 | -1.41 -1.39", "Zr3 | 2.06 -5.87 1.18 | -0.01 -0.01 0.00 | 0.00 0.00 | 2.75 2.74"]}, "curves_in_HSE06": {"columns": "x | Q in u½Å | the cell's energy in eV above its own minimum, of Ga_Hf–La_Zr(0) | of Ga_Hf–La_Zr(-1). Brackets mark a point that the curve leaves out, as one charge's electrons are changing their state there or before it, and a dash one that wasn't obtained.", "points": ["-0.47 | -2.00 | 2.654 | –", "-0.37 | -1.57 | 1.445 | –", "-0.26 | -1.11 | 0.633 | –", "-0.17 | -0.71 | 0.232 | (4.137)", "0.00 | 0.00 | 0.000 | (3.836)", "0.20 | 0.84 | 0.220 | 2.431", "0.40 | 1.68 | 0.712 | 1.238", "0.60 | 2.52 | 1.277 | 0.497", "0.80 | 3.36 | 1.766 | 0.114", "1.00 | 4.20 | 2.110 | 0.000", "1.22 | 5.12 | (2.366) | 0.118", "1.50 | 6.29 | (2.706) | 0.583", "1.78 | 7.47 | (3.336) | 1.407", "2.06 | 8.65 | – | 2.669"]}, "host_crystal": {"primitive_cell_Å": ["0.0000 5.0511 0.0000", "-0.0077 0.0000 5.0781", "5.2654 0.0000 -0.0080"], "supercell_matrix": [[-2, 1, -1], [1, -2, -1], [-1, -2, 1]], "nearest_image_Å": 12.5, "means_over_directions_in_r²SCAN": {"optical_permittivity": 4.88, "static_permittivity": 23.6, "mean_longitudinal_optical_phonon_meV": 83}, "masses_of_one_band_and_valley_in_HSE06": {"electron": {"density_of_states": 1.8, "harmonic_mean": 1.8}, "hole": {"density_of_states": 2.5, "harmonic_mean": 1.7}}}, "notes_on_the_results": {"notes_with_values_in_HSE06_unless_they_name_another_method": ["At the other charge's structure Ga_Hf–La_Zr(0) has a lower electronic state than the one whose values are given: by 0.47 eV in HSE06 (net spin 2 μB), 0.58 eV in DD-r²SCAN (net spin 2 μB) and 0.66 eV in HISS (net spin 0 μB).", "Ga_Hf–La_Zr(-1) is never the lowest charge (a negative U), by at least 0.26 eV: 0 and -2 are equal at 1.50 eV from the valence band's edge."]}, "run_times": ["HSE06 relaxation and search for lower electronic states in our DFT code, 3 runs (144 atoms): 33 to 45 s each on one H100.", "HSE06 in our DFT code: both charges' relaxations, the points of both curves, and the searches for lower electronic states (144 atoms): 319 s on one H100.", "HSE06 relaxation of the perfect supercell, and band edges in the primitive cell, in our DFT code (144 atoms): 24 s on one H200.", "HSE06 electron–phonon couplings with the band edges in our DFT code (144 atoms): 62 s on one H100.", "DD-r²SCAN in our DFT code: both charges' relaxations, the points of both curves, and the searches for lower electronic states (144 atoms): 363 s on one H100.", "DD-r²SCAN relaxation of the perfect supercell, and band edges in the primitive cell, in our DFT code (144 atoms): 24 s on one H200.", "HISS in our DFT code: both charges' relaxations, the points of both curves, and the searches for lower electronic states (144 atoms): 372 s on one H100.", "HISS relaxation of the perfect supercell, and band edges in the primitive cell, in our DFT code (144 atoms): 34 s on one H200.", "r²SCAN in our DFT code: both charges' relaxations, the points of both curves, and the searches for lower electronic states (144 atoms): 1,234 s on 32 vCPUs (AMD EPYC 9755).", "r²SCAN relaxation of the perfect supercell, and band edges in the primitive cell, in our DFT code (144 atoms): 17 s on 32 vCPUs (AMD EPYC)."]}